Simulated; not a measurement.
{"formula": "Ba2ZnTeO6", "space_group": "R-3m", "property": "lattice thermal conductivity", "of": {"temperature_K": 300}, "method": {"name": "harmonic phonons by finite displacements in r²SCAN", "program": "Our DFT code for the forces and phonopy 4.13 for the interpolation, with our own scripts for the force constants and sums", "known_error": "In our tests of r²SCAN, 11 of 136 crystals with a measured structure had an imaginary mode, and in 7 crystals whose lowest mode was at 20i to 73i cm⁻¹, VASP's lay within 9 cm⁻¹ of it."}, "notes": ["The values leave out spin–orbit coupling.", "The remaining notes are on the crystal's structure and ground state.", "The gap in r²SCAN is typically 20 to 30% too narrow, by our tests."], "caution": "Some of these results are doubtful; see the notes after them.", "values": {"conductivity_W_per_m_K": null}, "structure": {"cell": {"a": 5.835, "c": 28.715}, "sites": [["Ba", "6c", 0, 0, 0.1276], ["Ba", "6c", 0, 0, 0.2812], ["Zn", "6c", 0, 0, 0.4032], ["Te", "3a", 0, 0, 0], ["Te", "3b", 0, 0, 0.5], ["O", "18h", 0.1531, 0.8469, 0.4598], ["O", "18h", 0.1553, 0.8447, 0.0391]], "relaxed_in": "r²SCAN", "starting_structure": "a calculated one from the Materials Cloud three-dimensional crystals database, as copied in the data set Massive Atomic Diversity"}, "ground_state": {"method": "r²SCAN", "program": "our DFT code", "energy_above_hull_meV_per_atom": 0, "magnetic_order": "none"}, "notes_on_the_results": {"notes": ["No conductivity was calculated, since the Boltzmann equation needs every phonon to be real.", "There are imaginary modes at 2 of the 4 wavevectors that were calculated. The lowest calculated mode is 36i cm⁻¹ at Γ. It has 83% of its kinetic energy on O and 11% on Ba. O moves furthest. So the crystal would distort at 0 K, unless zero-point motion prevents it. Heat can make such a structure stable, which harmonic phonons can't show."]}, "run_times": {"this_property": ["Our DFT code, r²SCAN single point (20 atoms, 128 k-points): 20 s on 4 vCPUs (AMD EPYC).", "Our DFT code, r²SCAN single point, 64 runs: from 15 s (20 atoms, 128 k-points) to 1.7 min (40 atoms, 64 k-points) on 16 vCPUs, summing to 39 min.", "Our DFT code, r²SCAN DFPT permittivity and Born charges with their ground state (20 atoms, 64 k-points, further k-points of its own for the field's response): 26 s on 16 vCPUs (AMD EPYC).", "phonopy, phonon spectrum and thermal properties from given force constants (20 atoms): 5 s on 4 vCPUs (AMD EPYC).", "phonopy, phonon density of states from given force constants (20 atoms): 3 s on 4 vCPUs (AMD EPYC).", "Together these used 11 vCPU-hours."]}}